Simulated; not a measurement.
{"formula": "SrCu2GeSe4", "space_group": "Ama2", "property": "Bader charges", "method": {"name": "r²SCAN, with Bader's analysis of the density", "program": "our DFT code", "known_error": "In our tests on over 100 crystals, our DFT code's and VASP's mean charges of an element differed by 0.01 e in the median, and by about 0.3 e at most, in perchlorates, where our DFT code's match a calculation with all the electrons."}, "notes": ["Sites are numbered by element in the order of the structure's list, and are given only where an element's atoms differ by 0.05 e or more.", "A Bader charge is not an oxidation state: in a salt it's usually smaller, and in an alloy it also counts how the atoms share the space.", "Our own script averages the atoms' charges, and gives any maximum of the density on a bond between two like atoms of a non-metal or metalloid to those atoms.", "The remaining notes are on the crystal's structure and ground state.", "r²SCAN puts Cu's and Ag's filled d levels too high, so such a compound's gap is typically 0.6 to 1.1 eV too narrow, and can close."], "values": {"mean_charges_e": {"Sr": 1.55, "Cu": 0.37, "Ge": 0.99, "Se": -0.82}, "charges_of_unlike_sites_e": {"Se1": -0.87, "Se2": -0.77, "Se3": -0.82}, "mean_basin_volumes_Å3": {"Sr": 19.9, "Cu": 15.1, "Ge": 16.2, "Se": 31.1}}, "structure": {"cell": {"a": 10.763, "b": 10.816, "c": 6.57}, "sites": [["Sr", "4a", 0, 0, 0], ["Cu", "8c", 0.1301, 0.2189, 0.4054], ["Ge", "4b", 0.25, 0.3536, 0.903], ["Se", "4b", 0.25, 0.0522, 0.2451], ["Se", "4b", 0.25, 0.3934, 0.2587], ["Se", "8c", 0.0765, 0.2471, 0.7589]], "relaxed_in": "r²SCAN", "starting_structure": "a calculated one from the Materials Project"}, "ground_state": {"method": "r²SCAN", "program": "our DFT code", "energy_above_hull_meV_per_atom": 12, "magnetic_order": "none"}, "run_times": {"this_property": ["Our DFT code, r²SCAN single point with Bader charges (16 atoms, 108 k-points): 65 s on 4 vCPUs (AMD EPYC)."]}}